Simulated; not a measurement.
{"formula": "BaPtAuBiSb", "space_group": "P2_1/m", "property": "plasma frequency and Fermi velocity", "method": {"name": "r²SCAN+rVV10", "program": "The DFT code and BoltzTraP2 26.3.1", "known_error": "In our tests on 28 metals, its plasma frequencies missed the measured ones by 13% in the median and were mostly too high, most of all in the magnets Fe and FeSn, at 1.7 and 2.6 times the measured."}, "notes": ["BoltzTraP2 interpolated the bands from 4550 irreducible k-points. The sums over the Fermi surface are at 300 K, without spin–orbit coupling. The plasma frequency is Drude's, unscreened. All electrons are taken to have one mean free path λ, which isn't calculated. Correlations that make electrons heavier are left out."], "values": {"plasma_frequency_eV": 3.97, "rms_fermi_velocity_1e5_m_per_s": 6.91, "resistivity_times_mean_free_path_1e-16_ohm_m2": 22.8, "lowest_plasma_frequency_eV": 3.05, "highest_plasma_frequency_eV": 4.37, "resistivity_times_mean_free_path_along_best_axis_1e-16_ohm_m2": 19.1, "resistivity_times_mean_free_path_along_worst_axis_1e-16_ohm_m2": 36.2}, "structure": {"cell": {"a": 4.904, "b": 4.895, "c": 10.82, "beta": 90.17}, "sites": [["Ba", "2e", 0.2486, 0.25, 0.2392], ["Pt", "2e", 0.2503, 0.25, 0.6263], ["Au", "2e", 0.7579, 0.25, -0.0002], ["Bi", "2e", 0.7498, 0.25, 0.5003], ["Sb", "2e", 0.2567, 0.25, 0.8673]], "relaxed_in": "r²SCAN+rVV10", "starting_structure": "a calculated one from the Open Quantum Materials Database"}, "ground_state": {"method": "r²SCAN+rVV10", "program": "dft", "energy_above_hull_meV_per_atom": 8, "magnetic_order": "none"}, "notes_on_the_results": {"notes": ["The plasma frequency is 4.37 eV along b, 4.35 along a and 3.05 along c, with a root mean square of 3.97. On their own k-mesh, these sums have 0.33 states per eV and atom at the Fermi level.", "The resistivity times λ is 19.1 × 10⁻¹⁶ Ω m² along b, 19.4 along a and 36.2 along c, with a harmonic mean of 22.8.", "The remaining notes are on the crystal's structure and ground state.", "The crystal's structure is within 0.1 Å of space group P4/nmm."]}, "run_times": {"this_property": ["r²SCAN+rVV10 single point with band energies, 13 runs (10 atoms, 160 k-points): from 15 s (bands at 88 k-points) to 46 s (bands at 808 k-points) on 16 vCPUs (AMD EPYC), summing to 7.2 min.", "BoltzTraP2, band interpolation and Boltzmann transport, 4 runs (10 atoms, 5 bands): from 5 s (88 irreducible k-points) to 12 s (1,616 irreducible k-points) on 4 vCPUs (Intel Xeon), summing to 33 s.", "BoltzTraP2, band interpolation and Boltzmann transport (10 atoms, 5 bands, 4,550 irreducible k-points): 48 s on 32 vCPUs (Intel Xeon).", "Together these used 2.4 vCPU-hours."]}}